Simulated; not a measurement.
{"formula": "C12H9NO3S2", "space_group": "P-1", "property": "spin–orbit splittings at the band edges", "method": {"name": "r²SCAN with spin–orbit coupling", "program": "dft", "known_error": "In our tests on 11 semiconductors with no atom heavier than tellurium, r²SCAN's split-off energies were typically 5% under the measured ones (in Carrier and Wei, arXiv:cond-mat/0403409), while its gaps are usually too narrow, and its spin splittings have had only one test against measurement (Sakano et al., arXiv:1205.3005)."}, "notes": ["The bands, and so the gap, were made self-consistent with spin–orbit coupling, with no atom moved.", "The crystal has an inversion, which with time reversal keeps every level twofold, so no band's spins are split.", "Coordinates of k are in the reciprocal axes of the conventional cell.", "The remaining notes are on the crystal's structure and ground state.", "In a crystal of molecules, the gap in r²SCAN+rVV10 was typically 35 to 45% narrower than by G₀W₀ in our tests."], "structure": {"cell": {"a": 7.349, "b": 7.839, "c": 10.159, "alpha": 81.2, "beta": 72.7, "gamma": 87.57}, "sites": [["C", "2i", -0.0065, 0.3263, 0.2743], ["C", "2i", 0.0323, 0.9624, 0.745], ["C", "2i", 0.0854, 0.8383, 0.66], ["C", "2i", 0.1113, 0.326, 0.1393], ["C", "2i", 0.188, 0.7287, 0.4524], ["C", "2i", 0.2034, 0.556, 0.5362], ["C", "2i", 0.2112, 0.4682, 0.0441], ["C", "2i", 0.3164, 0.4733, 0.9042], ["C", "2i", 0.3417, 0.3357, 0.8271], ["C", "2i", 0.3549, 0.759, 0.9303], ["C", "2i", 0.3976, 0.6397, 0.8407], ["C", "2i", 0.4279, 0.1693, 0.3543], ["H", "2i", 0.0519, 0.7401, 0.4285], ["H", "2i", 0.0797, 0.0947, 0.7249], ["H", "2i", 0.1947, 0.4521, 0.4786], ["H", "2i", 0.3047, 0.7474, 0.3561], ["H", "2i", 0.336, 0.5464, 0.5645], ["H", "2i", 0.3203, 0.1352, 0.3082], ["H", "2i", 0.365, 0.1732, 0.465], ["H", "2i", 0.3926, 0.894, 0.9095], ["H", "2i", 0.457, 0.925, 0.6611], ["O", "2i", 0.0452, 0.5305, 0.6634], ["O", "2i", 0.2029, 0.8658, 0.5278], ["O", "2i", 0.5002, 0.6601, 0.7058], ["N", "2i", 0.3669, 0.2264, 0.7583], ["S", "2i", 0.1174, 0.1191, 0.096], ["S", "2i", 0.2155, 0.6694, 0.0924]], "relaxed_in": "r²SCAN+rVV10", "starting_structure": "a measured one from the Crystallography Open Database"}, "values": {"r²SCAN_gap_without_the_coupling_eV": 2.14, "r²SCAN_gap_with_the_coupling_eV": 2.14, "valence_top_at": "near k = (0.29, 0.06, −0.31)", "conduction_bottom_at": "Γ", "valence_spin_splitting_meV": 0, "valence_spin_splitting_coefficient_α_eV_Å": 0, "conduction_spin_splitting_meV": 0, "conduction_spin_splitting_coefficient_α_eV_Å": 0}, "ground_state": {"method": "r²SCAN+rVV10", "program": "dft", "energy_above_hull_meV_per_atom": 326, "magnetic_order": "none"}, "notes_on_the_results": {"notes": ["Without the coupling, neither edge is a threefold level that lies clear of the other bands, so no split-off energy is given.", "The remaining notes are on the crystal's structure and ground state.", "Its volume ends 7% smaller than in the measured structure from which it began. The calculation leaves out thermal and zero-point expansion."]}, "run_times": {"this_property": ["r²SCAN single point, 2 runs (54 atoms): 5 s (18 k-points) and 17 s (75 k-points) on 16 vCPUs (AMD EPYC).", "r²SCAN single point with band energies, 2 runs (54 atoms, 18 k-points): 16 s (bands at 107 k-points) and 16 s (bands at 37 k-points) on 16 vCPUs.", "r²SCAN+SOC single point with band energies (54 atoms, 18 k-points, with a search for the band edges over many further k-points): 18 s on 16 vCPUs (AMD EPYC).", "Together these used 19 vCPU-minutes."]}}